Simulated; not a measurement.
{"formula": "C12H10CuN6O3", "space_group": "P-1", "property": "orbital make-up of the electronic states", "method": {"name": "r²SCAN+rVV10, with Löwdin's projections of the states", "program": "our DFT code", "known_error": "In our tests on 61 crystals, our DFT code and VASP agreed within 0.05 eV on a centre and 1 point on a share nine times in ten, but another choice of orbitals often changes a share by 10 to 60% of itself, and typically moves a centre by 0.1 eV, or by 0.3 for an early metal's d and 0.7 for a metal's p."}, "notes": ["Our DFT code projects the states on free atoms' orbitals, made orthogonal by Löwdin's method, and our own script averages over energy, so counts and shares are approximate.", "A shell's centre is the mean energy of the middle 80% of its filled states, over all its element's atoms, and its marks are the means around their 10% and 90% points. Its count includes its share of the bonds, so a formally empty shell has one too.", "Energies are from the valence-band top, and states are counted down to −12 eV. A shell may have gaps between its marks, so its centre is a mean and needn't be a level. Weight in a distant band can pull a mark far out, and the centre too.", "The shares of the highest filled and the lowest empty state are means over any states that are degenerate with them. Those within 0.3 eV can differ, since a flatter band nearby can outweigh that state.", "The rest of the states lies in shells that aren't named, such as most elements' outer s, or in no orbital, as between the atoms. Most metals' empty p shells aren't projected on, so their neighbours' counts and shares take in part of that weight.", "The remaining notes are on the crystal's structure and ground state.", "r²SCAN makes azides too stable beside N₂. So an azide can seem stable though the real one would release energy by giving off N₂.", "r²SCAN binds monovalent Cu in oxides too weakly against divalent Cu and the metal, by about 0.1 eV for each Cu atom in our test against measurement. So it makes Cu₂O unstable against CuO and Cu, though the real one is stable.", "Without a U, the gap in r²SCAN+rVV10 of a compound with moments on an open d shell can be several times too narrow.", "r²SCAN+rVV10 can choose the wrong magnetic order, or give one to a crystal that really has none."], "caution": "Some of these results are doubtful; see the notes after them.", "structure": {"cell": {"a": 7.272, "b": 8.705, "c": 10.481, "alpha": 77.73, "beta": 84.52, "gamma": 69.17}, "sites": [["Cu", "2i", 0.0967, 0.2682, 0.1407], ["C", "2i", 0.0393, 0.7782, 0.0901], ["C", "2i", 0.0742, 0.773, 0.5873], ["C", "2i", 0.1247, 0.2889, 0.8671], ["C", "2i", 0.1916, 0.3108, 0.7385], ["C", "2i", 0.2071, 0.8119, 0.4934], ["C", "2i", 0.2103, 0.8505, 0.8894], ["C", "2i", 0.212, 0.8417, 0.7476], ["C", "2i", 0.3468, 0.8676, 0.5303], ["C", "2i", 0.3442, 0.3742, 0.7079], ["C", "2i", 0.349, 0.8837, 0.6593], ["C", "2i", 0.3493, 0.3881, 0.9325], ["C", "2i", 0.4243, 0.4132, 0.8063], ["O", "2i", 0.1222, 0.8161, 0.1691], ["O", "2i", 0.3216, 0.9069, 0.9303], ["O", "2i", 0.342, 0.0135, 0.1853], ["N", "2i", 0.0753, 0.7897, 0.9588], ["N", "2i", 0.0768, 0.787, 0.7115], ["N", "2i", 0.2036, 0.327, 0.9617], ["N", "2i", 0.2289, 0.4161, 0.317], ["N", "2i", 0.2275, 0.4529, 0.4171], ["N", "2i", 0.2379, 0.3828, 0.2116], ["H", "2i", 0.0352, 0.2728, 0.4377], ["H", "2i", 0.1221, 0.2813, 0.6647], ["H", "2i", 0.1999, 0.7977, 0.3939], ["H", "2i", 0.2986, 0.9374, 0.1498], ["H", "2i", 0.3972, 0.3946, 0.608], ["H", "2i", 0.4044, 0.4157, 1.0142], ["H", "2i", 0.4528, 0.8972, 0.4587], ["H", "2i", 0.4563, 0.9245, 0.6937], ["H", "2i", 0.4572, 0.0245, 0.1344], ["H", "2i", 0.456, 0.5386, 0.2127]], "relaxed_in": "r²SCAN+rVV10", "starting_structure": "a measured one from the Crystallography Open Database"}, "values": {"filled_shells": {"Cu 3d": {"electrons_per_atom": 9.3, "centre_eV": -2.37, "lower_mark_eV": -4.8, "upper_mark_eV": -0.8}, "C 2p": {"electrons_per_atom": 2.5, "centre_eV": -5.76, "lower_mark_eV": -9.9, "upper_mark_eV": -2.3}, "O 2p": {"electrons_per_atom": 4.8, "centre_eV": -4.28, "lower_mark_eV": -8.1, "upper_mark_eV": -1.4}, "N 2p": {"electrons_per_atom": 3.4, "centre_eV": -4.95, "lower_mark_eV": -8.7, "upper_mark_eV": -0.8}, "H 1s": {"electrons_per_atom": 0.6, "centre_eV": -6.77, "lower_mark_eV": -10.3, "upper_mark_eV": -4.1}}, "shares_within_0.3_eV_of_the_valence_band_top_percent": {"N 2p": 54, "Cu 3d": 27, "O 2p": 5, "C 2p": 4, "H 1s": 1, "the rest": 9}, "shares_within_0.3_eV_of_the_conduction_band_bottom_percent": {"C 2p": 34, "Cu 3d": 26, "N 2p": 22, "O 2p": 10, "the rest": 6}, "shares_of_the_highest_filled_state_percent": {"N 2p": 54, "Cu 3d": 27, "O 2p": 5, "C 2p": 4, "H 1s": 1, "the rest": 9}, "shares_of_the_lowest_empty_state_percent": {"Cu 3d": 52, "N 2p": 31, "C 2p": 4, "O 2p": 2, "H 1s": 1, "the rest": 10}}, "ground_state": {"method": "r²SCAN+rVV10", "program": "our DFT code", "energy_above_hull_meV_per_atom": 255, "magnetic_order": "antiferromagnetic", "kind_of_order_is_decided_in_this_method": false}, "notes_on_the_results": {"notes": ["What a shell has below the lowest energy that is counted, as in the 2s bands of N, O and F, is left out, so its count can be short. That limit may run through a band here, so the marks and centres of H 1s may depend on it.", "The remaining notes are on the crystal's structure and ground state.", "Its volume ends 6% smaller than in the measured structure from which it began. The calculation leaves out thermal and zero-point expansion.", "The magnetic order is undecided, since the lowest states are too close to rank with confidence."]}, "run_times": {"this_property": ["Our DFT code, r²SCAN+rVV10 single point with density of states (64 atoms, 48 k-points, 336-point k-mesh for the density of states, spin-polarised): 11 min on 16 vCPUs (AMD EPYC)."]}}